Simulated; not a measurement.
{"series": "GaSe-type In₂SeTe (Se–In–In–Te from the bottom) on one layer, antiparallel, on a common lattice", "what_changes": "the lower layer", "about": "These values are gathered from the members' own records, and the series may have further members that aren't given here. A pair of members is compared in the methods that have both. The methods disagree on it if two put it in opposite orders, each by more than any stated margin, and it's otherwise too close to tell if one is within that margin. Signs are counted likewise. A percentage is null where the mean size is within the margin. Agreement between methods doesn't show that they're right.", "quantities": [{"quantity": "the barrier to sliding out of the lower hollow, in meV per cell"}, {"quantity": "the binding energy, in meV/Å²"}, {"quantity": "the spacing in the lower hollow, in Å", "methods_and_checks": ["Plane-wave PAW DFT in VASP, for free-standing layers with static nuclei, each in its method's own structure. Any values in HSE06 or the RPA are instead single points on the r²SCAN+rVV10 structures. Each layer's type of structure is assumed, and it may never have been made in that form. r²SCAN+rVV10's steps are 10% off measured ones in bilayers and 20% in thicker stacks, for BN and dichalcogenides. It puts MoS₂'s above those of WS₂, MoSe₂ and WSe₂, where the one study of all four puts it lowest. Barriers, binding energies and gaps weren't checked against measurements, and the one wall's width that was is 51% too large. "], "members": [{"member": "GaSe-type In₂SeTe (Se–In–In–Te from the bottom)", "note": "Its HSE06 values are at 380 eV and 9×9 k-points, which is finer than in most cases.", "r²SCAN+rVV10": 3.208, "LDA": 2.866}, {"member": "GaSe-type In₂SeTe (Te–In–In–Se from the bottom)", "r²SCAN+rVV10": 2.978, "LDA": 2.631}], "agreement": {"margin": 0.005, "all methods": {"on_each_member's_sign": {"agree": 2, "disagree": 0}, "on_each_pair's_order": {"agree": 1, "disagree": 0}}, "LDA against r²SCAN+rVV10": {"on_each_member's_sign": {"agree": 2, "disagree": 0}, "on_each_pair's_order": {"agree": 1, "disagree": 0}, "mean_difference": -0.345, "mean_absolute_difference_as_percent_of_the_mean_size": 11.1, "mean_absolute_difference_in_changes_between_members_as_percent_of_their_mean_size": 2.2}}}, {"quantity": "the gap in the hollow that is lower in r²SCAN+rVV10, in eV", "methods_and_checks": ["Plane-wave PAW DFT in VASP, for free-standing layers with static nuclei, each in its method's own structure. Any values in HSE06 or the RPA are instead single points on the r²SCAN+rVV10 structures. Each layer's type of structure is assumed, and it may never have been made in that form. r²SCAN+rVV10's steps are 10% off measured ones in bilayers and 20% in thicker stacks, for BN and dichalcogenides. It puts MoS₂'s above those of WS₂, MoSe₂ and WSe₂, where the one study of all four puts it lowest. Barriers, binding energies and gaps weren't checked against measurements, and the one wall's width that was is 51% too large. "], "members": [{"member": "GaSe-type In₂SeTe (Se–In–In–Te from the bottom)", "note": "Its HSE06 values are at 380 eV and 9×9 k-points, which is finer than in most cases.", "r²SCAN+rVV10": 1.195, "LDA": 0.735, "HSE06": 1.5}, {"member": "GaSe-type In₂SeTe (Te–In–In–Se from the bottom)", "r²SCAN+rVV10": 1.18, "LDA": 0.752, "HSE06": 1.486}], "agreement": {"margin": 0.02, "all methods": {"on_each_member's_sign": {"agree": 2, "disagree": 0}, "on_each_pair's_order": {"agree": 0, "disagree": 0, "too_close_to_tell": 1}}, "LDA against r²SCAN+rVV10": {"on_each_member's_sign": {"agree": 2, "disagree": 0}, "on_each_pair's_order": {"agree": 0, "disagree": 0, "too_close_to_tell": 1}, "mean_difference": -0.444, "mean_absolute_difference_as_percent_of_the_mean_size": 37.4, "mean_absolute_difference_in_changes_between_members_as_percent_of_their_mean_size": null}, "HSE06 against r²SCAN+rVV10": {"on_each_member's_sign": {"agree": 2, "disagree": 0}, "on_each_pair's_order": {"agree": 0, "disagree": 0, "too_close_to_tell": 1}, "mean_difference": 0.305, "mean_absolute_difference_as_percent_of_the_mean_size": 25.7, "mean_absolute_difference_in_changes_between_members_as_percent_of_their_mean_size": null}}}]}